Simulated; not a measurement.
{"step": "SiF3CH3* → SiF2CH3* + F*", "face": "CoSi₂(110)", "about": "Part of a network of reactions for the thermal atomic layer deposition of CoSi2 on itself. The slab was cut from the crystal at rev-vdW-DF2's lattice (a = 5.349 Å), and is 7.6 Å thick, with its lowest 60% of atoms held and Co and Si outermost. In rev-vdW-DF2 its surface energy is 16% above that of the lowest face that was tried, (111), at chemical potentials midway between those of the film's equilibria with its two neighbouring solids. In rev-vdW-DF2's tests of this slab with Cl, CO and an adatom, a finer k-mesh than the energies' moved an energy of adsorption by up to 0.03 eV (1.8%), a wider cell (where the site was the same) by 0.02 eV (1.3%), and more held layers by 0.03 eV (1.8%), where the percentages are of those energies' mean size.", "method": "Plane-wave PAW DFT in our DFT code. rev-vdW-DF2 made the structures and vibrations, from starts that learned potentials proposed, and r²SCAN+rVV10, optB88-vdW and RPBE are single points on those structures. optB88-vdW is close kin to rev-vdW-DF2, so their agreement shows little, and RPBE has no dispersion, so it binds large fragments too weakly. A star marks what is adsorbed. Each fragment is alone in its cell on a clean face, where a film that grows is crowded and rough. Energies are electronic, with no zero-point energy unless they say so. The slab is Co30Si60, with its lowest 54 atoms held, in a cell of 1.21 nm² by 25 Å, with a dipole correction. Its k-mesh is 2×2 shifted for structures and 3×3 shifted for energies, which are extrapolated from a Gaussian smearing of 0.2 eV. Each energy had a search for lower electronic states. rev-vdW-DF2's also tested for a magnet, and the other methods have spin only where it found one. Wavenumbers are with the slab held still, so by the reduced mass the stretch of a bond to one of its atoms is too low, by up to about half where that atom is much the lighter. Reactants and products are each at their lowest found, and apart, from runs that aren't among those timed here. For a metal complex that any cycle doses, a whole silane, H2, O2, O3 and N2O, that is only among the forms in which it lands from the gas. Free molecules and solids were relaxed in rev-vdW-DF2 too, in cells and meshes of their own, and each method has one cutoff for them and the slab. Atoms count as bonded within 1.22 times the sum of their covalent radii plus 0.1 Å, and hollows of different stacking aren't told apart.", "search": "The learned potential PET-MAD began 18 scans and 40 guesses with the bonds half made, and refined the lowest, which it also tried at 24 other places. Another learned potential climbed from 32 copies of the lowest tops. DFT tried 4 of the lowest paths, and a lower one may exist. Moves between sites and conformers are taken to be faster than the step. One calculator jumped between all these structures, which is the likely cause of any warning on its trajectory's energy.", "known_errors": ["Against 15 barriers of small molecules on Ru, Rh, Ir and NiAl, derived from measurements (three are those of functionals that match molecular beams, one of them RPBE), the mean absolute error was 0.41 eV (46% of the mean size) in rev-vdW-DF2, 0.50 (55%) in r²SCAN+rVV10, 0.35 (39%) in optB88-vdW and 0.16 (18%) in RPBE. On average rev-vdW-DF2 put the 7 from the gas 0.56 eV (77%) too low, the 5 splittings on the surface 0.29 eV (31%) too low and the 3 recombinations 0.28 eV (22%) too high. In rev-vdW-DF2, 29 differences between them of over 0.2 eV (0.87 on average) were 58% off, and 86% had the right sign. So rev-vdW-DF2 missed our pass mark (0.2 eV and 25%, with differences under 50% off and 85% right in sign). RPBE met it. Trends between faces are barely tested. No measured case had a halogen, a precursor or a large ligand, or was on Mo or a silicide.", "A random 162 steps were searched again on PET-MAD alone, about three times as hard and from another seed. In rev-vdW-DF2 its top was over 0.1 eV lower (about 14% of a typical barrier) in 24, and that much higher in 11. Only 10 of the lower ones were converged saddles that lead to the products, and those were at most 0.5 eV lower.", "As a test of the program alone, VASP made r²SCAN+rVV10 single points on the same structures for 1099 steps of smaller fragments without spin. Its barriers differed from our DFT code's by a mean 0.004 eV (0.6% of their mean size), and by at most 0.03."], "outcome": "The top is a saddle that was converged on DFT's forces, with a negative curvature along its mode. DFT relaxations from its two sides gave the structures before and after it. Those could stop at 0.05 eV/Å, so either may be a shelf and no true minimum.", "top_above_the_reactants_eV": {"rev-vdW-DF2": 1.03, "r²SCAN+rVV10": 0.99, "optB88-vdW": 1.08, "RPBE": 1.42, "range": "0.43 eV, 38% of their mean size (0.09 eV without RPBE)"}, "top_above_the_free_molecule_eV": {"rev-vdW-DF2": 0.74, "r²SCAN+rVV10": 0.61, "optB88-vdW": 0.69, "RPBE": 1.52, "range": "0.91 eV, 102% of their mean size (0.13 eV without RPBE)", "signs": "agree"}, "reaction_energy_eV": {"rev-vdW-DF2": -0.15, "r²SCAN+rVV10": -0.22, "optB88-vdW": -0.12, "RPBE": 0.15, "range": "0.37 eV, 231% of their mean size (0.10 eV without RPBE)", "signs": "differ, but only by RPBE's"}, "rates": {"about": "By transition-state theory, at kT/h over the highest in free energy of the top and the two sides, with no tunnelling, diffusion or count of equivalent paths. Where two fragments meet, a constant is per site, and is to be multiplied by both coverages. The adsorbate's atoms vibrate harmonically on a rigid slab, with imaginary modes and those under 50 cm⁻¹ raised to that, which understates the entropy of what is loosely bound.", "°C": [200, 300, 400], "forward": {"rev-vdW-DF2_zero_point_change_to_the_top_eV": -0.04, "rev-vdW-DF2_prefactor_over_the_top_at_300_°C_per_s": "5.7e+11", "log10_rate_constant_per_s": {"rev-vdW-DF2": [1.2, 3.1, 4.4], "r²SCAN+rVV10": [1.7, 3.5, 4.7], "optB88-vdW": [0.7, 2.7, 4.1], "RPBE": [-2.9, -0.3, 1.5], "range": [4.6, 3.8, 3.2], "range_without_RPBE": [1.0, 0.8, 0.6]}}, "backward": {"rev-vdW-DF2_zero_point_change_to_the_top_eV": -0.01, "rev-vdW-DF2_prefactor_over_the_top_at_300_°C_per_s": "3.2e+12", "log10_rate_constant_per_s": {"rev-vdW-DF2": [0.0, 2.2, 3.7], "r²SCAN+rVV10": [-0.3, 1.9, 3.5], "optB88-vdW": [-0.1, 2.1, 3.6], "RPBE": [-0.9, 1.4, 3.1], "range": [0.9, 0.8, 0.6], "range_without_RPBE": [0.3, 0.3, 0.2]}}, "from_the_gas": {"about": "Of an ideal gas that is trapped at every collision, and then either leaves or takes this step, on 15 sites a nm².", "collisions_per_site_and_s_at_10_Pa": [8100.0, 7300.0, 6800.0], "log10_chance_per_collision": {"rev-vdW-DF2": [-11.6, -10.1, -9.0], "r²SCAN+rVV10": [-10.3, -9.0, -8.1], "optB88-vdW": [-11.1, -9.7, -8.7], "RPBE": [-20.0, -17.0, -14.9], "range": [9.7, 8.0, 6.8], "range_without_RPBE": [1.3, 1.1, 0.9]}}}, "in_rev-vdW-DF2": {"apart": {"SiF3CH3*": "no bond to the slab", "SiF2CH3*": "Si to 1 Co", "F*": "F to 1 Si"}, "along_the_path": {"before": {"eV_against_the_top_on_the_structures_mesh": -1.02, "parting_Si5–F6_Å": 1.59, "bonded": "no bond to the slab"}, "top": {"eV_against_the_top_on_the_structures_mesh": 0.0, "parting_Si5–F6_Å": 1.76, "bonded": "Si to 1 Co and 1 Si; F to 1 Si; F to 1 Co"}, "after": {"eV_against_the_top_on_the_structures_mesh": -0.69, "parting_Si5–F6_Å": 2.7, "bonded": "Si to 1 Si; F to 1 Si"}}, "at_the_top": {"bonds_to_the_slab_Å": {"Si5–Co(s)": [2.6], "Si5–Si(s)": [2.75], "F6–Si(s)": [2.29], "F7–Co(s)": [2.13]}, "own_bonds_Å": {"C1–H2": 1.1, "C1–H3": 1.1, "C1–H4": 1.1, "C1–Si5": 1.86, "Si5–F6": 1.76, "Si5–F7": 1.72, "Si5–F8": 1.62}, "bader_charge_e": -0.48, "bader_charges_e": {"C1": -0.71, "H2": 0.03, "H3": 0.03, "H4": 0.02, "Si5": 2.7, "F6": -0.87, "F7": -0.83, "F8": -0.85}, "work_function_eV": {"clean": 5.09, "with_it": 5.18}, "d_band_centre_of_the_bonded_atoms_when_clean_eV": -1.17, "largest_move_of_a_slab_atom_Å": 0.19, "wavenumbers_cm-1": "65i 34 50 57 89 96 145 204 279 292 303 368 436 601 672 762 816 840 1241 1398 1404 2949 3021 3051", "structure_Å": "C1 0.00 0.00 3.51; H2 0.69 0.81 3.77; H3 -0.27 -0.57 4.41; H4 -0.92 0.44 3.10; Si5 0.77 -1.17 2.28; F6 2.06 -0.10 1.75; F7 -0.52 -2.31 2.29; F8 1.84 -2.21 2.91; Co(s) -0.33 -2.22 0.17; Si(s) 0.09 -0.02 -0.12; Si(s) 2.91 0.93 -0.11"}}, "notes": ["SiF3CH3* is taken as it lands from the gas, with no full bond from its Si to the slab. A form with one may be much lower, and may be the one in which it lands on another face.", "In RPBE the reactant lies above the free molecule at this structure, so that method's rates here mean little."], "run_times": ["a search for a fragment's poses with the learned potential PET-MAD (98 atoms): 1,314 s on 16 vCPUs (AMD EPYC).", "a search for a step's saddles with the learned potential PET-MAD (98 atoms): 3,379 s on 16 vCPUs (AMD EPYC).", "rev-vdW-DF2 search for a saddle and its ends in our DFT code, with the learned potential PET-MAD choosing the steps, 2 runs (98 atoms): 603 to 2,251 s each on 16 vCPUs (AMD EPYC, Intel Xeon).", "rev-vdW-DF2 relaxation of a slab in our DFT code (90 atoms): 25 s on 16 vCPUs (AMD EPYC).", "rev-vdW-DF2 single point on a slab in our DFT code, with a search for lower electronic states, 3 runs (90 to 98 atoms): 59 to 470 s each on 16 vCPUs (AMD EPYC, Intel Xeon).", "r²SCAN+rVV10 single point on a slab in our DFT code, with a search for lower electronic states, 2 runs (90 to 98 atoms): 132 to 258 s each on 16 vCPUs (AMD EPYC, Intel Xeon).", "optB88-vdW single point on a slab in our DFT code, with a search for lower electronic states, 2 runs (90 to 98 atoms): 133 to 154 s each on 16 vCPUs (Intel Xeon).", "RPBE single point on a slab in our DFT code, with a search for lower electronic states, 2 runs (90 to 98 atoms): 36 to 38 s each on 16 vCPUs (AMD EPYC).", "searches for saddles and their ends with a learned potential, and not DFT (98 atoms): 45 s on one shared H100.", "rev-vdW-DF2 force constants of an adsorbate by finite differences in our DFT code, 2 runs (98 atoms): 324 to 523 s each on 16 vCPUs (AMD EPYC)."]}